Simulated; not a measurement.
{"formula": "Ca2Cu3Ge2", "space_group": "C2/m", "property": "relaxed structure and formation energy", "method": {"name": "r²SCAN", "program": "dft", "known_error": "On alloys and other crystals with few anions or none in our tests, it missed measured formation enthalpies by 0.05 eV per atom and volumes by 1.5% on average. Its competing phases and elements may have used any of our builds. Put on one zero, their energies agreed within 0.13 meV per atom in nine of ten, but about one magnetic run in fifty ended in another state."}, "notes": ["A learned potential took the relaxation's first steps, and DFT finished it. No distortion of lower symmetry was looked for, except any that an order of spins or orbitals brings, so the crystal may be unstable against one.", "The hull is built from a list of measured and predicted phases of these elements, in the same method. Most of those were relaxed by a learned potential and then loosely by DFT, which in a few left the potential's cell as it was.", "In our tests the cohesive energies of 22 transition metals missed by 0.4 eV per atom on average, and a compound carries its elements' errors in proportion.", "The states at the Fermi level are averaged over about 0.1 eV.", "A label such as Cu1 counts that element's sites, in the structure's order.", "The formation energy is relative to fcc Ca, fcc Cu and diamond Ge.", "Our list of phases has no other structure of this formula, so none was compared."], "values": {"formation_energy_eV_per_atom": -0.335, "energy_above_hull_meV_per_atom": 107, "cohesive_energy_eV_per_atom": 3.71, "band_gap_eV": 0.0, "states_at_fermi_level_per_eV_per_atom": 0.29, "unenhanced_sommerfeld_coefficient_mJ_per_K2_per_mol_of_atoms": 0.68, "density_g_per_cm3": 5.46, "volume_Å3_per_atom": 18.09, "magnetic_order": "none", "dimensions_of_bonding": 3, "is_polar": false, "nearest_neighbours_Å": {"Cu–Cu": 2.45, "Cu–Ge": 2.51, "Ca–Cu": 2.91}, "neighbours": {"Ca": "8 Cu at 2.91 to 3.35 Å, 5 Ge (3 at 3.02, 1 at 3.15 and 1 at 3.34 Å) and 3 Ca (1 at 3.44 and 2 at 3.60 Å)", "Cu1": "2 Cu at 2.45 Å, 4 Ge at 2.62 Å and 6 Ca (2 at 3.31 and 4 at 3.35 Å)", "Cu2": "2 Cu at 2.45 and 2.70 Å, 3 Ge (2 at 2.51 and 1 at 2.68 Å) and 5 Ca (2 at 2.91, 2 at 3.12 and 1 at 3.29 Å)", "Ge": "5 Cu (2 at 2.51, 2 at 2.62 and 1 at 2.68 Å), 5 Ca (3 at 3.02, 1 at 3.15 and 1 at 3.34 Å) and 1 Ge at 3.19 Å"}, "lowest_mixture_of_other_formulas": [{"formula": "CaCuGe", "space_group": "Pnma", "share_of_atoms": 0.857, "formation_energy_eV_per_atom": -0.515, "structure_is_from": "the Materials Project"}, {"formula": "Cu", "share_of_atoms": 0.143}], "energy_above_that_mixture_meV_per_atom": 107}, "structure": {"cell": {"a": 10.433, "b": 4.145, "c": 6.487, "beta": 115.48}, "sites": [["Ca", "4i", 0.3519, 0, 0.2423], ["Cu", "2a", 0, 0, 0], ["Cu", "4i", 0.099, 0, 0.418], ["Ge", "4i", 0.3606, 0, 0.7633]], "relaxed_in": "r²SCAN", "before_relaxation": {"source": "a calculated one from the Alexandria database", "space_group": "C2/m", "cell": {"a": 10.455, "b": 4.195, "c": 6.546, "beta": 114.95}, "sites": [["Ca", "4i", 0.352, 0, 0.2404], ["Cu", "2a", 0, 0, 0], ["Cu", "4i", 0.0998, 0, 0.4194], ["Ge", "4i", 0.3592, 0, 0.7618]]}}, "notes_on_the_results": {"notes": ["No lower state came from starting with parallel spins."]}, "run_times": {"relaxation_and_ground_state": ["The learned potential PET-MAD, first guess at the structure, which DFT may not use (7 atoms): 20 s on 4 vCPUs (Intel Xeon).", "r²SCAN single point, 4 runs (7 atoms): from 9 s (288 k-points, light settings) to 18 s (288 k-points, spin-polarised, light settings) on 4 vCPUs, summing to 56 s.", "r²SCAN single point (7 atoms, 720 k-points): 9 s on 16 vCPUs (AMD EPYC).", "r²SCAN relaxation (7 atoms, 300 k-points, 6 steps): 10 s on 16 vCPUs (AMD EPYC).", "r²SCAN single point with band energies (7 atoms, 384 k-points, bands at 488 k-points): 12 s on 16 vCPUs (AMD EPYC).", "Together these used 13 vCPU-minutes."]}}